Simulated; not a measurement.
{"formula": "TiSb3S8", "space_group": "R-3m", "property": "phonon spectrum", "method": {"name": "harmonic phonons by finite displacements in r²SCAN+rVV10", "program": "The DFT code for the forces and phonopy 4.13 for the interpolation, with our own scripts for the force constants and sums", "known_error": "In our tests on crystals that r²SCAN makes metals without moments, the entropy at 298 K was typically 2% from the measured one and at worst 13% too low (13 crystals), the highest optical frequency at Γ, without any longitudinal shift, typically 4% and at worst 14% (14), and the zone's boundary wasn't tested."}, "notes": ["The force constants are from frozen waves at 4 distinct wavevectors, on a superlattice that is at least 14 Å across. The softest waves were calculated again with more k-points.", "The electrons are smeared by 0.15 eV, which weakens any anomaly that comes from the Fermi surface.", "The sums over the modes are given whether or not the crystal survives to each temperature, and leave out anharmonicity, thermal expansion and the electrons' part.", "The k-points can move a metal's low modes far: in our tests a denser mesh raised one by half in one metal, and made a large imaginary one real in another.", "An instability that the Fermi surface causes between the calculated wavevectors could be missed, as could a weak one to a uniform strain.", "The Debye temperature is that of a Debye spectrum with the same mean frequency, and can lie far from the usual one, which rests on the sound waves.", "The dispersion's lines are in the reciprocal axes of the conventional cell, and run from Γ up to the wave that doubles the primitive cell. A point with * is interpolated, which is least sure for the lowest branches, and can make a real mode imaginary.", "Wavevectors q are in the reciprocal axes of the conventional cell.", "The values leave out spin–orbit coupling."], "values": {"has_imaginary_modes": false, "highest_frequency_cm-1": 352, "optical_frequencies_at_gamma_cm-1": [62, 62, 81, 83, 105, 105, 158, 162, 162, 175, 175, 213, 213, 213, 216, 225, 227, 227, 230, 230, 248, 248, 250, 250, 255, 271, 271, 286, 295, 314, 326, 326, 340], "frequencies_at_zone_boundary_cm-1": {"q = (0, 0, 3/2)": [26, 26, 50, 68, 68, 82, 85, 105, 105, 157, 167, 167, 174, 174, 208, 215, 215, 218, 228, 228, 232, 235, 235, 246, 246, 246, 246, 263, 273, 273, 280, 296, 311, 323, 323, 352], "q = (1/2, 0, 1/2)": [44, 50, 62, 62, 69, 78, 90, 102, 112, 121, 126, 153, 162, 167, 169, 192, 198, 208, 219, 227, 228, 234, 234, 236, 245, 258, 268, 273, 277, 279, 282, 296, 304, 305, 307, 315], "q = (0, 1/2, 1)": [51, 51, 68, 71, 71, 73, 85, 94, 111, 119, 121, 158, 161, 173, 173, 193, 195, 206, 219, 224, 232, 233, 235, 240, 244, 261, 263, 275, 276, 283, 284, 301, 301, 305, 308, 309]}, "dispersion_cm-1": {"(ζ, 0, 0)": {"ζ = 0": [0, 0, 0, 62, 62, 81, 83, 105, 105, 158, 162, 162, 175, 175, 213, 213, 213, 216, 225, 227, 227, 230, 230, 248, 248, 250, 250, 255, 271, 271, 286, 295, 314, 326, 326, 340], "ζ = 3/4*": [41, 41, 65, 66, 74, 80, 88, 106, 116, 152, 153, 156, 165, 170, 173, 187, 206, 217, 222, 224, 230, 234, 239, 242, 244, 256, 260, 269, 274, 277, 285, 292, 309, 314, 316, 335], "ζ = 3/2": [51, 51, 68, 71, 71, 73, 85, 94, 111, 119, 121, 158, 161, 173, 173, 193, 195, 206, 219, 224, 232, 233, 235, 240, 244, 261, 263, 275, 276, 283, 284, 301, 301, 305, 308, 309]}, "(ζ, ζ, 0)": {"ζ = 0": [0, 0, 0, 62, 62, 81, 83, 105, 105, 158, 162, 162, 175, 175, 213, 213, 213, 216, 225, 227, 227, 230, 230, 248, 248, 250, 250, 255, 271, 271, 286, 295, 314, 326, 326, 340], "ζ = 1/3*": [49, 51, 59, 74, 82, 87, 88, 102, 112, 125, 140, 140, 143, 162, 169, 169, 188, 219, 219, 223, 225, 235, 236, 240, 255, 258, 271, 273, 273, 283, 291, 295, 298, 302, 304, 307], "ζ = 1/2": [51, 51, 68, 71, 71, 73, 85, 94, 111, 119, 121, 158, 161, 173, 173, 193, 195, 206, 219, 224, 232, 233, 235, 240, 244, 261, 263, 275, 276, 283, 284, 301, 301, 305, 308, 309]}, "(0, 0, ζ)": {"ζ = 0": [0, 0, 0, 62, 62, 81, 83, 105, 105, 158, 162, 162, 175, 175, 213, 213, 213, 216, 225, 227, 227, 230, 230, 248, 248, 250, 250, 255, 271, 271, 286, 295, 314, 326, 326, 340], "ζ = 3/4*": [27, 27, 36, 66, 66, 83, 83, 105, 105, 158, 168, 168, 183, 183, 204, 204, 210, 217, 228, 228, 229, 231, 231, 247, 247, 248, 248, 259, 272, 272, 282, 296, 313, 325, 325, 346], "ζ = 3/2": [26, 26, 50, 68, 68, 82, 85, 105, 105, 157, 167, 167, 174, 174, 208, 215, 215, 218, 228, 228, 232, 235, 235, 246, 246, 246, 246, 263, 273, 273, 280, 296, 311, 323, 323, 352]}}, "density_of_states": {"bin_width_cm-1": 20, "percent_of_modes": [0, 2, 5, 7, 5, 6, 3, 4, 9, 4, 7, 12, 9, 10, 6, 9, 2, 0]}, "mean_frequency_cm-1": 195, "mean_frequency_by_element_cm-1": {"Ti": 198, "Sb": 125, "S": 220}, "debye_temperature_of_the_mean_frequency_K": 374, "widest_gap_cm-1": 0, "zero_point_energy_meV_per_atom": 36.2, "vibrational_free_energy_meV_per_atom": {"50 K": 36, "100 K": 32, "200 K": 15, "298 K": -12, "600 K": -138, "1000 K": -363}, "vibrational_entropy_J_per_K_mol_atoms": {"50 K": 3.4, "100 K": 10.0, "200 K": 22.2, "298 K": 31.0, "600 K": 47.6, "1000 K": 60.2}, "isochoric_heat_capacity_J_per_K_mol_atoms": {"50 K": 5.9, "100 K": 13.7, "200 K": 20.8, "298 K": 22.9, "600 K": 24.4, "1000 K": 24.8}, "isochoric_specific_heat_at_298_K_J_per_g_K": 0.411, "mean_on_site_force_constant_N_per_m": {"Ti": 135, "Sb": 153, "S": 101}, "rms_displacement_along_one_axis_at_298_K_Å": {"Ti": 0.114, "Sb": 0.105, "S": 0.112}, "rms_displacement_along_one_axis_at_0_K_Å": {"Ti": 0.05, "Sb": 0.04, "S": 0.055}, "rms_displacement_by_axis_at_298_K_Å": {"Ti": {"c": 0.152, "perpendicular to c": 0.089}, "Sb": {"c": 0.136, "perpendicular to c": 0.086}, "S": {"c": 0.117, "perpendicular to c": 0.11}}}, "structure": {"cell": {"a": 7.314, "c": 17.761}, "sites": [["Ti", "3a", 0, 0, 0], ["Sb", "9e", 0.5, 0, 0], ["S", "6c", 0, 0, 0.2459], ["S", "18h", 0.1576, 0.8424, 0.0801]], "relaxed_in": "r²SCAN+rVV10", "starting_structure": "a calculated one from the Alexandria database"}, "ground_state": {"method": "r²SCAN+rVV10", "program": "dft", "energy_above_hull_meV_per_atom": 61, "magnetic_order": "none"}, "notes_on_the_results": {"notes": ["The zone's boundary is listed only where a wave doubles the cell. The softest mode there has 57% of its kinetic energy on Sb and 35% on S, and moves the atoms mostly perpendicular to c.", "The spectrum has no gap wider than 6 cm⁻¹.", "The remaining notes are on the crystal's structure and ground state.", "The crystal's relaxation began in space group C2/m with 12 atoms in the primitive cell, and ended within 0.03 Å of the higher symmetry of space group R-3m."]}, "run_times": {"this_property": ["r²SCAN+rVV10 single point (12 atoms, 6×6×6 k-mesh): 17 s on 4 vCPUs (AMD EPYC).", "r²SCAN+rVV10 single point, 47 runs: from 10 s (12 atoms, 8×8×8 k-mesh) to 78 s (24 atoms, 256 k-points) on 16 vCPUs (AMD EPYC), summing to 26 min.", "phonopy, phonon spectrum and thermal properties from given force constants (12 atoms): 3 s on 4 vCPUs (AMD EPYC).", "phonopy, phonon density of states from given force constants (12 atoms): 2 s on 4 vCPUs (AMD EPYC).", "phonopy, phonon dispersion from given force constants (12 atoms): 2 s on 4 vCPUs (AMD EPYC).", "Together these used 6.8 vCPU-hours."]}}